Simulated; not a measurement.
{"formula": "Na3Cr(AsO4)(CO3)", "space_group": "P2_1/m", "property": "magnetic ground state among collinear orders", "method": {"name": "r²SCAN+U (U = 1 eV on Cr)", "program": "dft", "known_error": "On oxides and halides with a U in our tests, it told rightly whether a magnet has a net moment or is an antiferromagnet in 158 of 184, missed measured ordered moments by 0.3 μB on average, and gave an order to 10 of 11 that really have none. Its competing phases and elements may have used any of our builds. Put on one zero, their energies agreed within 0.13 meV per atom in nine of ten, but about one magnetic run in fifty ended in another state."}, "notes": ["The moments are spins alone, and a site's is that within a sphere whose radius is about 0.4 of its atom's shortest bond.", "In our tests on oxides, the gap in r²SCAN with a U missed measured ones by 0.5 eV on average, and was about as often too wide as too narrow."], "caution": "Some of these results are doubtful; see the notes after them.", "values": {"magnetic_order": "antiferromagnetic", "kind_of_order_is_decided_in_this_method": true, "net_moment_μB_per_formula_unit": 0.0, "site_moments_μB": {"Cr": [3.13, -3.13]}, "list_of_orders": [{"order": "the ground state's order (spins opposed in all of the Cr–Cr pairs at 5.03 Å, none at 5.17 Å and all at 7.55 Å)", "energy_meV_per_magnetic_atom": -5.5}, {"order": "spins opposed in all of the Cr–Cr pairs at 5.03 Å, none at 5.17 Å and none at 7.55 Å", "energy_meV_per_magnetic_atom": -5.5}, {"order": "spins opposed in half of the Cr–Cr pairs at 5.03 Å, half at 5.17 Å and half at 7.55 Å", "energy_meV_per_magnetic_atom": -5.1}, {"order": "spins opposed in none of the Cr–Cr pairs at 5.03 Å, all at 5.17 Å and none at 7.55 Å", "energy_meV_per_magnetic_atom": -4.9}, {"order": "parallel spins", "energy_meV_per_magnetic_atom": 0}]}, "structure": {"cell": {"a": 5.232, "b": 6.712, "c": 9.21, "beta": 91.75}, "sites": [["Na", "2e", 0.2057, 0.25, 0.0869], ["Na", "4f", 0.2514, 0.4994, 0.745], ["Cr", "2e", 0.7716, 0.25, 0.6529], ["C", "2e", 0.7071, 0.25, 0.951], ["As", "2e", 0.3163, 0.25, 0.4196], ["O", "2e", 0.1869, 0.25, 0.5831], ["O", "2e", 0.4809, 0.25, 0.8948], ["O", "2e", 0.6417, 0.25, 0.4406], ["O", "2e", 0.7466, 0.25, 0.0895], ["O", "2e", 0.9045, 0.25, 0.868], ["O", "4f", 0.233, 0.0527, 0.3128]], "relaxed_in": "r²SCAN+U (U = 1 eV on Cr)", "starting_structure": "a calculated one from the Materials Project"}, "ground_state": {"method": "r²SCAN+U", "program": "dft", "energy_above_hull_meV_per_atom": 76}, "notes_on_the_results": {"notes": ["By their coarse meshes of k-points, the list's energies can be several meV off.", "Spins are opposed in all of the Cr–Cr pairs at 5.03 Å and in none at 5.17 Å. The spins form alternating (1 0 −2) layers, 3.5 Å apart.", "This is the lowest state found from ten collinear starts. The list's distances and energies, per Cr, are from rougher runs with fewer k-points, on the structure relaxed from parallel spins. With the full k-points, and relaxed only where that promised a gain, this state lies 5.5 meV per Cr below parallel spins. Relaxing this order promised next to no gain, so its structure is the one to which the parallel start relaxed. The list leaves out further states, from −4.9 up.", "The electrons with a U may settle in several states, and this is the lowest that a search found in this cell."]}}